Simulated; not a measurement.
{"property": "adsorption energy", "adsorbate": "SiH(NMe2)3", "adsorbate_name": "tris(dimethylamino)silane", "adsorbate_formula": "C6H19N3Si", "surface": "bare Rh(111)", "series": ["Adsorption of the dimethylaminosilanes on bare Rh(111), changing the number of amino groups", "Adsorption of SiH(NMe2)3 on the close-packed faces of bare metals, changing the metal"], "definition": "The energy of the slab with one adsorbate, less those of the relaxed clean slab and the free adsorbate, so that a negative one means binding. It has no zero-point, thermal or spin–orbit term.", "method": "Plane-wave PAW DFT, with a dipole correction and Gaussian smearing of 0.2 eV, extrapolated to none. r²SCAN+rVV10 relaxed the slabs at a cutoff of 570 eV with a shifted 2×2 mesh, and their energies are single points with a Γ-centred 3×3 mesh. rev-vdW-DF2 and vdW-DF2 each relaxed the lowest structure and its references again, with no search of its own (so a looser form may be lower in it) and with the slab scaled to its own lattice, at 510 eV (570 for vdW-DF2). The free adsorbate is in a box, at Γ with 0.01 eV of smearing, relaxed from a conformer that the learned potential OrbMol chose. The DFT code's cutoffs are the middle of a smooth edge, and its single points have its search for lower electronic states. The slab's runs have no spin, though r²SCAN+rVV10 would lower the clean one's free energy at this smearing by 0.10 eV by making it magnetic, which is probably an artefact.", "slab": "The slab was cut from the bulk crystal, with 4 atomic layers. The lowest 2 are held at the bulk's places. Its cell has 64 Rh, and one adsorbate on one side, which is 1.01 per nm².", "search": "The learned potential PET-MAD with D3 and another learned potential proposed poses from 240 starts and 48 further moves. DFT took a few steps in 12 trials, and went on to relax 3. The search was for the whole molecule, and didn't look for its reactions, whose products may lie much lower. Starts were put in contact, so a barrier may lie between the gas and a structure here.", "known_errors": "Against 16 measured energies of NH₃ and small organic molecules on Cu, Ag, Au and Pt, r²SCAN+rVV10 failed our check. It missed them by 0.22 eV on average (31% of their mean), always binding too strongly, and changes between like cases by 0.22 eV (42%). The other methods' errors in the energies were 11% in rev-vdW-DF2, 34% in vdW-DF2 and 55% in RPBE (4 cases). None of those adsorbates had Si. Against the RPA on its own structures, on Cu, Ru, Mo and TiN, r²SCAN+rVV10 bound molecules more strongly by 0.42 eV on average (44%, in 38 cases), and atoms and radicals by 0.45 eV (12%, in 17). rev-vdW-DF2 did so by 21% and 13%. In 70 random cases, two searches that were at least as thorough as this one differed by over 0.05 eV in five (by up to 1.2 eV, or about 50%), and in a sixth only one of them found a minimum with the molecule whole. So a lower structure is missed in a few per cent or more. In 25 cases, 1.3 to 2 times the area moved the energy by 0.02 eV on average (1%), and 0.19 at most. On ten metallic faces two more held layers moved CO's and O's energies by 0.06 eV on average (2%), and by 0.13 at most.", "doubts": ["Some of these results are doubtful; see the notes after them."], "adsorption_energy_eV": {"r²SCAN+rVV10": -2.67, "rev-vdW-DF2": -2.19, "vdW-DF2": null}, "why_null": {"vdW-DF2": "It didn't keep this form in that functional. It is split into C4H13N2Si (bonded to the surface's Rh) and C2H6N (bonded to the surface's Rh). Within the adsorbate 1 Si–N bond opened."}, "agreement": "The 2 functionals agree on the sign. They span 0.48 eV, or 18% of r²SCAN+rVV10's value.", "lower_product_from_another_start": {"about": "So in r²SCAN+rVV10 the whole adsorbate is at best metastable. The barrier to this wasn't calculated and may be high, and other products may lie lower.", "binding": "It is split into C6H18N3Si (bonded to the surface's Rh) and H (bonded to the surface's Rh). Within the adsorbate 1 Si–H bond opened.", "energy_from_the_same_zero_eV": {"r²SCAN+rVV10": -3.69, "rev-vdW-DF2": -3.15, "vdW-DF2": -1.64}}, "in_r²SCAN+rVV10": {"geometry": {"about": "A bond here is a distance within 0.4 Å of the sum of two covalent radii, or 0.3 Å with H.", "binding": "Its Si is bonded to 2 Rh of the surface; 1 of its H is bonded to 1 Rh of the surface; 2 of its N are each bonded to 1 Rh of the surface.", "bonds_to_the_surface": {"adsorbate Si (which had bonds to 1 H and 3 N) to surface Rh": {"ang": [2.29, 2.58], "bond_index_ICOBI": [0.65, 0.21]}, "adsorbate H (which had bonds to 1 Si) to surface Rh": {"ang": [1.69], "bond_index_ICOBI": [0.3]}, "adsorbate N (which had bonds to 2 C and 1 Si) to surface Rh": {"ang": [2.1, 2.11], "bond_index_ICOBI": [0.44, 0.44]}}, "height_of_its_lowest_Si_over_the_outermost_Rh_ang": 2.04, "its_most_changed_bonds_free_and_adsorbed_ang": {"Si–N": [[1.713, 2.022], [1.716, 2.017], [1.718, 1.756]], "Si–H": [[1.49, 1.739]], "C–N": [[1.446, 1.47], [1.445, 1.469], [1.446, 1.469], [1.448, 1.467]]}, "largest_move_in_the_slab_but_for_H_ang": {"Rh": 0.13}, "shortest_distance_to_its_periodic_images_ang": 3.56}, "parts_of_the_energy_eV": {"straining_the_slab": 0.2, "straining_the_adsorbate": 5.83, "between_its_periodic_images_without_the_slab": -0.02, "joining_the_two_in_those_shapes": -8.68}, "rVV10's_term_within_the_whole_eV": -1.15, "bader_charges_e": {"net_on_the_adsorbate's_atoms": 0.31, "at_its_closest_bonds_before_and_after": {"adsorbate H (which had bonds to 1 Si)": [-0.72, -0.44], "adsorbate N (which had bonds to 2 C and 1 Si)": [-1.54, -1.21], "adsorbate Si (which had bonds to 1 H and 3 N)": [3.12, 2.55], "surface Rh": [-0.06, -0.49]}}, "dipole_of_the_free_adsorbate_debye": 0.69, "work_function_clean_and_covered_eV": [5.23, 3.81], "d_band_centre_of_the_clean_site_from_the_fermi_level_eV": {"Rh": -1.91}, "structure": {"about": "In Å, from the slab's nearest atom, with z along the outward normal.", "cell_ang": [[10.714, 0.0, 0.0], [-5.357, 9.279, 0.0], [0.0, 0.0, 27.0]], "adsorbate": ["Si -0.86 -1.44 1.96", "H -0.01 0.05 1.68", "C -2.17 1.17 2.73", "N -2.40 -0.14 2.10", "C -3.59 -0.72 2.73", "H -1.29 1.65 2.30", "H -2.02 1.05 3.81", "H -3.03 1.83 2.58", "H -3.47 -0.78 3.82", "H -3.78 -1.73 2.34", "H -4.47 -0.10 2.51", "C -0.95 -1.54 4.74", "N -1.30 -2.18 3.49", "C -2.01 -3.42 3.66", "H -0.42 -0.60 4.57", "H -0.30 -2.19 5.36", "H -1.84 -1.32 5.35", "H -1.41 -4.16 4.21", "H -2.25 -3.85 2.68", "H -2.95 -3.27 4.21", "C 1.11 -3.45 2.74", "N 1.03 -2.12 2.11", "C 2.03 -1.27 2.74", "H 0.34 -4.11 2.35", "H 0.98 -3.36 3.83", "H 2.09 -3.90 2.54", "H 3.04 -1.68 2.61", "H 2.02 -0.26 2.32", "H 1.83 -1.19 3.82"], "nearest_atoms_of_the_slab": ["Rh 0.00 0.00 0.00", "Rh -2.70 -0.02 0.03", "Rh 1.33 -2.34 0.03", "Rh -1.38 -2.39 -0.07", "Rh -1.36 2.32 -0.11", "Rh 2.68 -0.01 -0.11", "Rh -4.05 -2.36 -0.11", "Rh -0.03 -4.68 -0.11", "Rh -5.38 -0.02 -0.10", "Rh 2.67 -4.67 -0.11", "Rh -4.04 2.30 -0.11", "Rh -2.70 -4.67 -0.10", "Rh 4.01 -2.35 -0.10", "Rh 1.33 2.30 -0.10"]}}, "as_the_other_functionals_relaxed_it": {"rev-vdW-DF2": {"lattice_longer_by_percent": 0.6, "bond_from_its_Si_to_Rh_ang": 2.31}}, "orbital_levels_from_the_vacuum_eV": {"about": "An empty level within 1.2 eV of the vacuum is left out.", "r²SCAN+rVV10": {"free_adsorbate": {"highest_filled": -4.91}}}, "notes_on_the_results": {"doubts": ["It counts as whole, but has 1 Si–N bond stretched by over 18%, and so has gone part of the way to a reaction."]}, "runs_below": "They are those on the slab with its adsorbate, and any that ran out of memory. The references' had like inputs, and are left out with their warnings. The first steps were stopped after six on purpose, which the DFT code can call a failure.", "run_times": ["relaxations with a learned potential, and not DFT (93 atoms): 24 s on one shared H100.", "search for poses with the learned potential PET-MAD-S 1.6.0 and D3 (93 atoms): 1,213 s on 16 vCPUs (AMD EPYC).", "r²SCAN+rVV10 first steps from several poses in the DFT code, 4 runs (93 atoms): 379 to 1,962 s each on 8 vCPUs (AMD EPYC, Intel Xeon).", "r²SCAN+rVV10 relaxation, 3 runs (93 atoms): 203 to 1,033 s each on 8 vCPUs (AMD EPYC, Intel Xeon).", "r²SCAN+rVV10 single point, 2 runs (93 atoms): 710 to 1,282 s each on 8 vCPUs (AMD EPYC, Intel Xeon).", "rev-vdW-DF2 relaxation, 2 runs (93 atoms): 253 to 456 s each on 8 vCPUs (AMD EPYC, Intel Xeon).", "rev-vdW-DF2 single point, 2 runs (93 atoms): 93 to 374 s each on 8 vCPUs (AMD EPYC, Intel Xeon).", "vdW-DF2 relaxation, 2 runs (93 atoms): 460 to 891 s each on 8 vCPUs (AMD EPYC, Intel Xeon).", "vdW-DF2 single point, 2 runs (93 atoms): 98 to 160 s each on 8 vCPUs (AMD EPYC, Intel Xeon)."]}